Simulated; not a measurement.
{"formula": "LiAgMoCl6", "space_group": "P-31c", "property": "band gap", "method": {"name": "HSE06, without phonons or spin–orbit coupling", "program": "dft", "known_error": "In our one test on a magnet of a 4d or 5d metal HSE06's gap was about 2 eV wider than the measured one, and in 44 magnetic insulators of 3d metals it missed by 0.7 eV on average."}, "notes": ["An atomic sphere holds only a third to three quarters of a 4d or 5d ion's spin.", "The remaining notes are on the crystal's structure and ground state.", "The gap in r²SCAN+U may be too narrow, but a U on Mo or W can also open a gap in a crystal that is really a metal.", "r²SCAN+U can choose the wrong magnetic order, or give one to a crystal that really has none."], "caution": "Some of these results are doubtful; see the notes after them.", "structure": {"cell": {"a": 6.348, "c": 11.783}, "sites": [["Li", "2c", "1/3", "2/3", 0.25], ["Ag", "2b", 0, 0, 0], ["Mo", "2d", "2/3", "1/3", 0.25], ["Cl", "12i", 0.017, 0.3628, 0.6329]], "relaxed_in": "r²SCAN+U (U = 2.7 eV on Mo)", "starting_structure": "a calculated one from the Alexandria database"}, "values": {"band_gap_eV": 1.16, "gap_type": "direct", "valence_top_at": "Γ", "conduction_bottom_at": "Γ", "least_direct_gap_eV": 1.16, "sizes_of_the_largest_moments_within_atomic_spheres_μB": {"Mo": 1.4}}, "ground_state": {"method": "r²SCAN+U", "program": "dft", "energy_above_hull_meV_per_atom": 21, "band_gap_eV": 0.5, "magnetic_order": "ferromagnetic", "kind_of_order_is_decided_in_this_method": false}, "notes_on_the_results": {"notes": ["Those differ slightly, which adds to the error of any difference between the runs, and can by itself fail a check.", "Both edges belong to the majority spin.", "The valence bands are as high at M, to within 0.01 eV.", "HSE06's state is the lower of two that were found with the d or f orbitals filled differently, by 31 meV per atom.", "The remaining notes are on the crystal's structure and ground state.", "The magnetic order is undecided, since the lowest states are too close to rank with confidence.", "The gap depends on the order: in r²SCAN+U and on the same k-points, another state, with opposed spins and no net moment, has a gap that is 0.22 eV wider."]}, "run_times": {"this_property": ["HSE06 single point with band energies (18 atoms, 32 k-points, bands at 2 k-points, spin-polarised): 2.1 min on 16 vCPUs (AMD EPYC).", "PBEsol+U single point, 2 runs (18 atoms, 12 k-points, spin-polarised): 13 to 14 s each on 4 vCPUs (Intel Xeon).", "PBEsol+U search for the lowest filling of the orbitals (18 atoms, 12 k-points, spin-polarised, light settings): 1.9 min on 4 vCPUs (Intel Xeon).", "HSE06 single point with band energies (18 atoms, 32 k-points, bands at 2 k-points, spin-polarised): 71 s on 32 vCPUs (Intel Xeon).", "Together these used 81 vCPU-minutes."]}}